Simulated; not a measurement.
{"formula": "NH4AsO2", "space_group": "P2_1/c", "property": "Seebeck coefficient against doping and temperature", "of": {"carriers": "electrons"}, "method": {"name": "Boltzmann equation at a constant relaxation time, on HSE06's bands with spin–orbit coupling, as our own script fitted them to its levels and r²SCAN's", "program": "The DFT code and BoltzTraP2 26.3.1", "known_error": "In our only tests with gaps over 1 eV in r²SCAN, on three oxides and TiCoSb, whose gaps reach 2.2 eV, it fell short of all 14 measured coefficients, typically by a third. Our checks add no k-points between the lines that a note describes, so a value can occasionally be off by several times what they show, above all where many bands cross near an edge, as in a supercell."}, "notes": ["Each mass is that of one parabolic band with as many electrons and the same conductivity or Seebeck coefficient.", "While one sign of carrier conducts, the coefficient depends on how the relaxation time changes with energy, and not on its length. The second set of values has scattering in proportion to the density of states, which in doped crystals missed measurements by more, nearly always falling short, and sometimes had the wrong sign.", "Doping only moves the Fermi level in the static crystal's bands, which is crude at 10²¹ per cm³. Phonon drag and polarons are left out, and whether the crystal can be so doped or so heated isn't calculated.", "The remaining notes are on the crystal's structure and ground state.", "The gap in r²SCAN+rVV10 is typically 20 to 30% too narrow, by our tests."], "caution": "Some of these results are doubtful; see the notes after them.", "structure": {"cell": {"a": 5.129, "b": 4.746, "c": 12.138, "beta": 87.51}, "sites": [["N", "4e", 0.2475, 0.2456, 0.4955], ["H", "4e", 0.0922, 0.251, 0.9433], ["H", "4e", 0.2395, 0.063, 0.5438], ["H", "4e", 0.2382, 0.0772, 0.0471], ["H", "4e", 0.422, 0.2502, 0.9493], ["As", "4e", 0.2835, 0.7236, 0.2491], ["O", "4e", 0.2346, 0.7428, 0.6099], ["O", "4e", 0.3823, 0.144, 0.7497]], "relaxed_in": "r²SCAN+rVV10", "starting_structure": "a measured one from the Crystallography Open Database"}, "values": {"net_doping_per_cm3": [1e+18, 1e+19, 1e+20, 1e+21], "seebeck_coefficient_microvolt_per_K": {"300 K": [-624, -427, -236, -84], "600 K": [-718, -520, -324, -143], "900 K": [-768, -570, -372, -183]}, "seebeck_coefficient_with_scattering_by_density_of_states_microvolt_per_K": {"300 K": [-565, -368, -181, -47], "600 K": [-660, -462, -267, -97], "900 K": [-718, -519, -323, -143]}, "seebeck_coefficient_by_axis_microvolt_per_K": {"best conducting": {"300 K": [-618, -420, -230, -73], "600 K": [-700, -502, -306, -118], "900 K": [-741, -542, -345, -151]}, "second": {"300 K": [-657, -459, -267, -110], "600 K": [-761, -562, -366, -181], "900 K": [-810, -612, -414, -220]}, "third": {"300 K": [-570, -372, -176, -10], "600 K": [-638, -440, -242, -56], "900 K": [-684, -486, -288, -100]}}, "conductivity_over_relaxation_time_1e18_per_ohm_m_s": {"300 K": [0.024, 0.24, 2.4, 21], "600 K": [0.021, 0.21, 2.1, 19], "900 K": [0.019, 0.19, 1.9, 17]}, "conductivity_over_relaxation_time_by_axis_1e18_per_ohm_m_s": {"best conducting": {"300 K": [0.049, 0.48, 4.7, 40], "600 K": [0.04, 0.39, 3.9, 32], "900 K": [0.031, 0.31, 3.1, 27]}, "second": {"300 K": [0.018, 0.18, 1.9, 23], "600 K": [0.022, 0.22, 2.2, 24], "900 K": [0.024, 0.24, 2.4, 25]}, "third": {"300 K": [0.0054, 0.053, 0.47, 1.8], "600 K": [0.0028, 0.027, 0.25, 1.3], "900 K": [0.0016, 0.016, 0.16, 1.0]}}, "fermi_level_above_the_conduction_band_bottom_eV": {"300 K": [-0.12, -0.06, 0.01, 0.12], "600 K": [-0.3, -0.18, -0.06, 0.1], "900 K": [-0.51, -0.33, -0.15, 0.06]}, "conductivity_mass_in_electron_masses": {"300 K": [1.2, 1.2, 1.2, 1.3], "600 K": [1.3, 1.3, 1.3, 1.5], "900 K": [1.5, 1.5, 1.5, 1.6]}, "seebeck_mass_in_electron_masses": {"300 K": [2.8, 2.8, 2.8, 3.0], "600 K": [2.9, 2.9, 2.9, 2.8], "900 K": [2.8, 2.8, 2.8, 2.8]}, "highest_power_factor_over_relaxation_time_1e10_W_per_m_K2_s": {"300 K": 17, "600 K": 40, "900 K": 58}, "doping_at_that_power_factor_per_cm3": {"300 K": 5e+20, "600 K": 8e+20, "900 K": 1e+21}, "seebeck_coefficient_at_that_power_factor_microvolt_per_K": {"300 K": -128, "600 K": -156, "900 K": -183}, "gap_of_these_bands_eV": 4.89}, "ground_state": {"method": "r²SCAN+rVV10", "program": "dft", "energy_above_hull_meV_per_atom": 0, "magnetic_order": "none"}, "notes_on_the_results": {"notes": ["The bands are r²SCAN's, corrected by a fit to HSE06's own levels at 36 k-points. Near the edges the fit misses a point that is left out of it by about 1 meV, on average.", "The bands have a gap of 4.89 eV, against a gap of 4.08 eV in r²SCAN with spin–orbit coupling.", "The sums count the calculated bands' states within 1.2 eV of the band edges, with BoltzTraP2's limit on the Fermi function's argument (fd._FD_XMAX) set to 60. For the second set, our script finds the mean squared velocity at each energy in bins of 0.005 meV, on up to eight randomly shifted k-meshes.", "BoltzTraP2 interpolated the bands from 1,435 k-points that symmetry leaves distinct, and misses further points near the edges by about 1 meV. The crystal's lattice planes lie up to 12.1 Å apart, so each k-point near a band edge was put on a line of 16 across the zone, at right angles to those planes. As a check, the sums were repeated with lines of half as many, and with a Fourier series that is smoother from one line to the next, each time with other random shifts. That changes the given tables of Seebeck coefficients and conductivities by 1% or less, with a coefficient's size taken as at least 86 μV/K and at most 500.", "The values without an axis are for grains of all orientations side by side. In so low a symmetry the axes are the conductivity's principal ones, which are found anew at each doping and temperature. It can conduct under 5% as well along the third as it does at best, so the coefficient there is of little use.", "The highest power factor is sought among the dopings of 10¹⁷ to 10²¹ per cm³ that give the coefficient the carriers' own sign, and leave the Fermi level within 0.5 eV of the gap. At 900 K it is still rising at one of those limits.", "The remaining notes are on the crystal's structure and ground state.", "Its volume ends 6% smaller than in the measured structure from which it began. The calculation leaves out thermal and zero-point expansion."]}, "run_times": {"this_property": ["r²SCAN single point (32 atoms, 32 k-points): 10 s on 4 vCPUs (AMD EPYC).", "r²SCAN single point (32 atoms, 128 k-points): 13 s on 16 vCPUs (AMD EPYC).", "r²SCAN single point with band energies, 2 runs (32 atoms, 32 k-points): 7 s (bands at 27 k-points) and 9 s (bands at 84 k-points) on 16 vCPUs (AMD EPYC).", "r²SCAN+SOC single point with band energies, 8 runs (32 atoms, 32 k-points): from 12 s (bands at 8 k-points) to 91 s (bands at 73 k-points) on 16 vCPUs, summing to 4.8 min.", "Gaussian-process model of a hybrid's correction to the bands, 3 runs: 2 to 3 s each on 4 vCPUs (Intel Xeon), summing to 7 s.", "HSE06+SOC single point with band energies, 2 runs (32 atoms, 12 k-points, light settings): 72 s (bands at 18 k-points) and 3.7 min (bands at 12 k-points) on 16 vCPUs.", "r²SCAN+SOC single point with band energies, 10 runs (32 atoms, 32 k-points): from 30 s to 2.4 min (both of those: bands at 104 k-points) on 16 vCPUs (Intel Xeon), summing to 13 min.", "BoltzTraP2, band interpolation and Boltzmann transport, 3 runs (32 atoms, 8 bands): from 15 s (726 irreducible k-points) to 40 s (1,435 irreducible k-points) on 4 vCPUs (Intel Xeon), summing to 83 s.", "Together these used 6.2 vCPU-hours."]}}